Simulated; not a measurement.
{"formula": "TiCu4Zn5", "space_group": "P4/mmm", "property": "magnetic ground state among collinear orders", "method": {"name": "r²SCAN", "program": "dft", "known_error": "On metals with no moment on V to Ni or in an f shell in our tests, it told rightly whether a magnet has a net moment or is an antiferromagnet in 4 of 7, gave moments to 7 of 18 that have no magnetic order, and made weak magnets' moments several times too large. Its competing phases and elements may have used any of our builds. Put on one zero, their energies agreed within 0.13 meV per atom in nine of ten, but about one magnetic run in fifty ended in another state."}, "notes": ["The moments are spins alone, and a site's is that within a sphere whose radius is about 0.4 of its atom's shortest bond.", "r²SCAN can give a metal moments that are too large, or that the real one lacks, and can choose the wrong order."], "caution": "Some of these results are doubtful; see the notes after them.", "values": {"magnetic_order": "antiferromagnetic", "kind_of_order_is_decided_in_this_method": false, "net_moment_μB_per_formula_unit": 0.0, "site_moments_μB": {"Ti": [0.78, -0.78]}, "list_of_orders": [{"order": "the ground state's order (spins opposed in none of the Ti–Ti pairs at 2.85 Å and all at 16.00 Å)", "energy_meV_per_magnetic_atom": -3.4}, {"order": "spins opposed in none of the Ti–Ti pairs at 2.85 Å and half at 16.00 Å", "energy_meV_per_magnetic_atom": -0.3}, {"order": "parallel spins", "energy_meV_per_magnetic_atom": 0}, {"order": "spins opposed in 1/4 of the Ti–Ti pairs at 2.85 Å and none at 16.00 Å", "energy_meV_per_magnetic_atom": 5.5}, {"order": "spins opposed in all of the Ti–Ti pairs at 2.85 Å and all at 16.00 Å (0.4 μB on Ti)", "energy_meV_per_magnetic_atom": 91}]}, "structure": {"cell": {"a": 2.846, "c": 16.08}, "sites": [["Ti", "1a", 0, 0, 0], ["Cu", "2g", 0, 0, 0.2138], ["Cu", "2g", 0, 0, 0.405], ["Zn", "1d", 0.5, 0.5, 0.5], ["Zn", "2h", 0.5, 0.5, 0.1188], ["Zn", "2h", 0.5, 0.5, 0.3091]], "relaxed_in": "r²SCAN", "starting_structure": "a calculated one from the Alexandria database"}, "ground_state": {"method": "r²SCAN", "program": "dft", "energy_above_hull_meV_per_atom": 14}, "notes_on_the_results": {"notes": ["By their coarse meshes of k-points, the list's energies can be several meV off.", "The magnetic order is undecided, since the lowest states are too close to rank with confidence. One of them has a net moment of 1.0 μB per formula unit, and the values are for another. Spins are parallel out to 15.33 Å, and opposed in all of the Ti–Ti pairs at 16.08 Å and in none at 16.10 Å. The spins form alternating (001) layers, 16.1 Å apart.", "This is the lowest state found from 11 collinear starts. The list's distances and energies, per Ti, are from rougher runs with fewer k-points, on the structure relaxed from parallel spins. With the two compared states relaxed and with the full k-points, this state lies 1.5 meV per Ti below parallel spins. The list leaves out further states, from +7.9 up."]}}